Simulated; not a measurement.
{"formula": "Hf2N2S", "space_group": "Immm", "property": "point defect", "of": {"defect": "interstitial N"}, "method": {"name": "HSE06 supercell at one k-point, with the atoms held where r²SCAN left them after a search in PBEsol, and corrected for its size", "program": "VASP 6.6.1, with our DFT code for the band gap and the permittivities, and pydefect 0.10.1 for the correction"}, "notes": ["Charges from +3 to −3 were calculated, in a supercell of 60 atoms whose images lie 10.7 Å apart. There, at one mean-value k-point, away from Γ, VASP relaxed 24 defect structures with PBEsol, and then, with r²SCAN, the best at each charge that the defect held. A relaxation stops, often at its first step in the second functional, once it is predicted to gain under 4 meV more in the first or 8 meV in the second, and that gain is counted. One that runs out of steps may have up to 50 meV left. The size correction (after Kumagai and Oba) uses a static permittivity of 11 to 45 by axis.", "VASP then ran HSE06 on seven of the defect's structures and on the perfect cell, with the atoms held. Those are the states that were stable in r²SCAN or might become so, and the hybrid hasn't tested any other charge. The valence-band top is the perfect cell's highest level, moved by r²SCAN's step from its k-point to the true top, and the gap of 3.2 eV is HSE06's by our DFT code. These values leave out spin–orbit coupling, which hardly changes the ground state's gap.", "Each charge's spin was chosen at a k-point that splits degenerate levels, and in PBEsol unless another came close there, so a higher one may be the true one. Only its likeliest places were calculated, so a lower one may have been missed. Only the nearest neighbours are listed, so longer bonds may be left out.", "The remaining notes are on the crystal's structure and ground state.", "A real form can lie above another if it is made at high pressure or temperature. DFT can also misrank two forms, as r²SCAN puts rutile above anatase, and hcp Co above bcc.", "The gap in r²SCAN is typically 20 to 30% too narrow, by our tests."], "caution": "Some of these results are doubtful; see the notes after them.", "values": {"host_band_gap_eV": 3.2, "stable_charges": null, "transition_levels": [{"charges": "+3/0", "above_valence_band_eV": null, "below_conduction_band_eV": null}, {"charges": "0/-1", "above_valence_band_eV": 1.07, "below_conduction_band_eV": 2.14}, {"charges": "-1/-3", "above_valence_band_eV": 3.09, "below_conduction_band_eV": 0.11}]}, "structure": {"cell": {"a": 3.504, "b": 4.13, "c": 11.454}, "sites": [["Hf", "4i", 0, 0, 0.174], ["N", "4j", 0.5, 0, 0.2786], ["S", "2b", 0, 0.5, 0.5]], "relaxed_in": "r²SCAN", "starting_structure": "a calculated one from the Materials Project"}, "ground_state": {"method": "r²SCAN", "program": "our DFT code", "energy_above_hull_meV_per_atom": 44, "magnetic_order": "none"}, "notes_on_the_results": {"notes": ["The study in r²SCAN has these doubts. The closed shell at a charge of +1 came out unstable beside a stable open one, from whose structure it wasn't started. So a lower form or spin of it may have been missed, and its energy and levels aren't settled. The hybrid ran only on its structures, so a level beside a charge of +1 isn't settled here either.", "As the Fermi level rises through the gap, the defect's charge seems to go from +3 to 0, then −1, then −3. (+3/0) isn't settled, and came out 0.49 eV above the valence-band top and 2.72 eV below the conduction-band bottom. It takes more than one electron at once (negative U), and there the charge +2 lies 0.07 eV higher and +1 lies 0.21 eV higher. (0/−1) lies 1.07 eV above the valence-band top and 2.14 eV below the conduction-band bottom. (−1/−3) lies 3.09 eV above the valence-band top and 0.11 eV below the conduction-band bottom. It takes more than one electron at once (negative U), and there the charge −2 lies 1.31 eV higher.", "Counting from the valence-band top, the study from r²SCAN's energies, in the same gap, has (+3/0) at 0.48 eV; (0/−1) at 1.02 eV; (−1/−3) at 2.89 eV. Not all of that study's levels are settled.", "At a charge of −3, it has 2 Hf at 2.03 Å. At a charge of −1, it has 1 S at 1.70 Å and 2 Hf at 2.07 Å, and one S atom has moved 0.8 Å away from it. At a charge of 0, with one unpaired electron and 81% of the atoms' spin on one N and one S, it has 1 S at 1.62 Å, and one S atom has moved 0.9 Å away from it. At a charge of +3, it has 1 N at 1.15 Å.", "At a charge of +2, HSE06 leaves a force of 2.0 eV/Å, net of any in the perfect cell, on an atom of a localised state that misses being stable by 0.07 eV, so that state might gain up to some tenths of an eV by relaxing.", "That near the conduction-band bottom, and at so high a charge, (−1/−3) may not lie in the gap at all, given the error of the correction for the cell's size. The search stops at a charge of +3, though the defect has more electrons to lose. So a level may be missing where the Fermi level is low.", "HSE06 often makes so wide a gap too narrow, by a few tenths of an eV or, in the widest, by over 2 eV, so levels may lie further from one edge or both than is given, and one just inside the true gap may be missed.", "The remaining notes are on the crystal's structure and ground state.", "The crystal lies 44 meV per atom above another structure of this formula, one built by analogy with a form of Zr₂N₂S, in space group P6_3/mmc."], "on_the_method": {"known_error": "This sort of defect wasn't checked systematically, but donors' levels deeper than 0.1 eV were 0.3 eV from measured ones on average, and anion vacancies' 0.5 eV."}}, "run_times": {"this_property": ["Our DFT code, r²SCAN single point (5 atoms, 144 k-points): 6 s on 4 vCPUs (AMD EPYC).", "Our DFT code, HSE06 single point with band energies (5 atoms, 144 k-points, bands at 3 k-points): 44 s on 16 vCPUs (AMD EPYC).", "Our DFT code, r²SCAN single point with band energies (5 atoms, 243 k-points, bands at 4 k-points): 6 s on 4 vCPUs (AMD EPYC).", "Our DFT code, r²SCAN DFPT Γ-point phonons, permittivity and Born charges with their ground state (5 atoms, 200 k-points, further k-points of its own for the field's response): 25 s on 16 vCPUs (AMD EPYC).", "pydefect, finite-size charge corrections, 35 runs: 2 to 3 s each on 4 vCPUs (AMD EPYC), summing to 74 s.", "Its runs, timed or not, include those on the perfect crystal, and the semilocal search for the defect's structures."]}}